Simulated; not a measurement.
{"formula": "La13Gd3O24", "space_group": "C2", "property": "infrared spectrum", "method": {"name": "r²SCAN, from the harmonic vibrations at Γ and the Born charges, with those charges from Berry phases, and with the electronic permittivity in HSE06", "program": "dft", "known_error": "In our tests of r²SCAN on 200 measured infrared and Raman lines of 41 crystals, half of the frequencies were within 1.6% and nine in ten within 7%, soft ones worst, but no intensity was compared with a measurement; none of those tests was on a magnet."}, "notes": ["In our tests HSE06's electronic permittivity was 5% below the measured one in MnO, and 7 to 25% below PBEsol+U's in four oxides.", "By symmetry, the optical modes are 57A + 60B, seen in both Raman and infrared spectra.", "Only a few kinds of bond are examined in naming a mode's motion, so it may also stretch others.", "The lines are at their harmonic, transverse frequencies. Stability away from Γ wasn't calculated. Intensities are areas, averaged over directions and for a mole of the formula as it's written. A relative one has the largest as 100. Brackets give the direction of the field that is absorbed. Only the main shares of the kinetic energy are given.", "The remaining notes are on the crystal's structure and ground state.", "The gap in r²SCAN is typically 20 to 30% too narrow, by our tests.", "r²SCAN can choose the wrong magnetic order, or give one to a crystal that really has none."], "caution": "Some of these results are doubtful; see the notes after them.", "structure": {"cell": {"a": 15.914, "b": 11.255, "c": 11.277, "beta": 134.92}, "sites": [["La", "2a", 0, 0, 0], ["La", "2a", 0, 0.4972, 0], ["La", "2b", 0, 0.0515, 0.5], ["La", "4c", 0.0045, 0.7734, 0.7559], ["La", "4c", 0.0058, 0.2796, 0.7512], ["La", "4c", 0.2204, 0.5272, 0.4723], ["La", "4c", 0.2484, 0.2778, 0.7216], ["La", "4c", 0.2492, 0.7745, 0.779], ["Gd", "2b", 0, 0.5575, 0.5], ["Gd", "4c", 0.2199, 0.0256, 0.9707], ["O", "4c", 0.0974, 0.4093, 0.4926], ["O", "4c", 0.1025, 0.6477, 0.2123], ["O", "4c", 0.1031, 0.1473, 0.9883], ["O", "4c", 0.1031, 0.9046, 0.7172], ["O", "4c", 0.1271, 0.1387, 0.4789], ["O", "4c", 0.1279, 0.9152, 0.276], ["O", "4c", 0.1305, 0.6265, 0.7777], ["O", "4c", 0.1327, 0.6741, 0.5146], ["O", "4c", 0.1338, 0.4204, 0.983], ["O", "4c", 0.1382, 0.3761, 0.2618], ["O", "4c", 0.1443, 0.8831, 0.02], ["O", "4c", 0.1459, 0.1674, 0.7699]], "relaxed_in": "r²SCAN", "starting_structure": "a guess, made by putting other elements into another crystal's structure, and relaxing or resizing it with learned potentials"}, "values": {"infrared_active_lines": 117, "strongest_line_cm-1": 295, "its_intensity_km_per_mol": 4781, "total_intensity_km_per_mol": 36134, "highest_polar_longitudinal_frequency_cm-1": 561, "lines": [{"frequency_cm-1": 74, "symmetry": "A (∥ b)", "relative_intensity": 0, "raman_active": true, "kinetic_energy": "La 90%"}, {"frequency_cm-1": 78, "symmetry": "B (⊥ b)", "relative_intensity": 0, "raman_active": true, "kinetic_energy": "La 86%"}, {"frequency_cm-1": 80, "symmetry": "A (∥ b)", "relative_intensity": 0, "raman_active": true, "kinetic_energy": "La 92%"}, {"frequency_cm-1": 80, "symmetry": "B (⊥ b)", "relative_intensity": 0, "raman_active": true, "kinetic_energy": "La 83%"}, {"frequency_cm-1": 88, "symmetry": "A (∥ b)", "relative_intensity": 0, "raman_active": true, "kinetic_energy": "La 70%, Gd 25%"}, {"frequency_cm-1": 89, "symmetry": "B (⊥ b)", "relative_intensity": 0, "raman_active": true, "kinetic_energy": "La 84%"}, {"frequency_cm-1": 89, "symmetry": "A (∥ b)", "relative_intensity": 0, "raman_active": true, "kinetic_energy": "La 86%"}, {"frequency_cm-1": 91, "symmetry": "A (∥ b)", "relative_intensity": 0, "raman_active": true, "kinetic_energy": "La 73%, Gd 22%"}, {"frequency_cm-1": 93, "symmetry": "B (⊥ b)", "relative_intensity": 0, "raman_active": true, "kinetic_energy": "La 54%, Gd 41%"}, {"frequency_cm-1": 94, "symmetry": "B (⊥ b)", "relative_intensity": 0, "raman_active": true, "kinetic_energy": "La 56%, Gd 38%"}, {"frequency_cm-1": 94, "symmetry": "B (⊥ b)", "relative_intensity": 0, "raman_active": true, "kinetic_energy": "La 58%, Gd 36%"}, {"frequency_cm-1": 95, "symmetry": "A (∥ b)", "relative_intensity": 0, "raman_active": true, "kinetic_energy": "La 74%, Gd 21%"}, {"frequency_cm-1": 109, "symmetry": "A (∥ b)", "relative_intensity": 0, "raman_active": true, "kinetic_energy": "La 87%"}, {"frequency_cm-1": 110, "symmetry": "B (⊥ b)", "relative_intensity": 0, "raman_active": true, "kinetic_energy": "La 84%"}, {"frequency_cm-1": 111, "symmetry": "B (⊥ b)", "relative_intensity": 0, "raman_active": true, "kinetic_energy": "La 90%"}, {"frequency_cm-1": 113, "symmetry": "A (∥ b)", "relative_intensity": 0, "raman_active": true, "kinetic_energy": "La 66%, Gd 28%"}, {"frequency_cm-1": 119, "symmetry": "B (⊥ b)", "relative_intensity": 0, "raman_active": true, "kinetic_energy": "La 62%, Gd 34%"}, {"frequency_cm-1": 119, "symmetry": "A (∥ b)", "relative_intensity": 0, "raman_active": true, "kinetic_energy": "La 78%, Gd 18%"}, {"frequency_cm-1": 120, "symmetry": "B (⊥ b)", "relative_intensity": 0, "raman_active": true, "kinetic_energy": "La 84%"}, {"frequency_cm-1": 125, "symmetry": "B (⊥ b)", "relative_intensity": 0, "raman_active": true, "kinetic_energy": "La 67%, Gd 31%"}, {"frequency_cm-1": 127, "symmetry": "A (∥ b)", "relative_intensity": 0, "raman_active": true, "kinetic_energy": "La 74%, Gd 25%"}, {"frequency_cm-1": 127, "symmetry": "B (⊥ b)", "relative_intensity": 0, "raman_active": true, "kinetic_energy": "La 81%, Gd 17%"}, {"frequency_cm-1": 130, "symmetry": "B (⊥ b)", "relative_intensity": 0, "raman_active": true, "kinetic_energy": "La 76%, Gd 20%"}, {"frequency_cm-1": 132, "symmetry": "A (∥ b)", "relative_intensity": 0, "raman_active": true, "kinetic_energy": "La 53%, Gd 42%"}, {"frequency_cm-1": 134, "symmetry": "B (⊥ b)", "relative_intensity": 0, "raman_active": true, "kinetic_energy": "La 93%"}, {"frequency_cm-1": 139, "symmetry": "B (⊥ b)", "relative_intensity": 0, "raman_active": true, "kinetic_energy": "La 80%"}, {"frequency_cm-1": 141, "symmetry": "A (∥ b)", "relative_intensity": 0, "raman_active": true, "kinetic_energy": "La 52%, Gd 43%"}, {"frequency_cm-1": 141, "symmetry": "B (⊥ b)", "relative_intensity": 0, "raman_active": true, "kinetic_energy": "La 87%"}, {"frequency_cm-1": 141, "symmetry": "A (∥ b)", "relative_intensity": 0, "raman_active": true, "kinetic_energy": "La 61%, Gd 34%"}, {"frequency_cm-1": 144, "symmetry": "A (∥ b)", "relative_intensity": 0, "raman_active": true, "kinetic_energy": "La 83%"}, {"frequency_cm-1": 163, "symmetry": "A (∥ b)", "relative_intensity": 0, "raman_active": true, "kinetic_energy": "La 81%"}, {"frequency_cm-1": 167, "symmetry": "B (⊥ b)", "relative_intensity": 0, "raman_active": true, "kinetic_energy": "La 65%, Gd 27%"}, {"frequency_cm-1": 167, "symmetry": "B (⊥ b)", "relative_intensity": 0, "raman_active": true, "kinetic_energy": "La 65%, Gd 27%"}, {"frequency_cm-1": 172, "symmetry": "B (⊥ b)", "relative_intensity": 2, "raman_active": true, "kinetic_energy": "La 73%"}, {"frequency_cm-1": 173, "symmetry": "A (∥ b)", "relative_intensity": 0, "raman_active": true, "kinetic_energy": "La 80%"}, {"frequency_cm-1": 175, "symmetry": "B (⊥ b)", "relative_intensity": 0, "raman_active": true, "kinetic_energy": "La 70%, Gd 23%"}, {"frequency_cm-1": 176, "symmetry": "A (∥ b)", "relative_intensity": 1, "raman_active": true, "kinetic_energy": "La 84%"}, {"frequency_cm-1": 176, "symmetry": "A (∥ b)", "relative_intensity": 0, "raman_active": true, "kinetic_energy": "La 81%"}, {"frequency_cm-1": 177, "symmetry": "B (⊥ b)", "relative_intensity": 0, "raman_active": true, "kinetic_energy": "La 82%"}, {"frequency_cm-1": 178, "symmetry": "B (⊥ b)", "relative_intensity": 0, "raman_active": true, "kinetic_energy": "La 81%"}, {"frequency_cm-1": 180, "symmetry": "A (∥ b)", "relative_intensity": 0, "raman_active": true, "kinetic_energy": "La 89%"}, {"frequency_cm-1": 181, "symmetry": "A (∥ b)", "relative_intensity": 0, "raman_active": true, "kinetic_energy": "La 89%"}, {"frequency_cm-1": 216, "symmetry": "B (⊥ b)", "relative_intensity": 10, "raman_active": true, "kinetic_energy": "La 73%, O 17%"}, {"frequency_cm-1": 216, "symmetry": "A (∥ b)", "relative_intensity": 4, "raman_active": true, "kinetic_energy": "La 73%, Gd 16%"}, {"frequency_cm-1": 218, "symmetry": "B (⊥ b)", "relative_intensity": 1, "raman_active": true, "kinetic_energy": "La 83%"}, {"frequency_cm-1": 224, "symmetry": "B (⊥ b)", "relative_intensity": 83, "raman_active": true, "kinetic_energy": "O 75%, La 21%"}, {"frequency_cm-1": 227, "symmetry": "A (∥ b)", "relative_intensity": 84, "raman_active": true, "kinetic_energy": "O 81%, La 18%", "motion": "stretches La–O"}, {"frequency_cm-1": 231, "symmetry": "B (⊥ b)", "relative_intensity": 96, "raman_active": true, "kinetic_energy": "O 84%", "motion": "stretches La–O"}, {"frequency_cm-1": 243, "symmetry": "B (⊥ b)", "relative_intensity": 17, "raman_active": true, "kinetic_energy": "O 92%"}, {"frequency_cm-1": 244, "symmetry": "A (∥ b)", "relative_intensity": 1, "raman_active": true, "kinetic_energy": "O 95%", "motion": "stretches La–O"}, {"frequency_cm-1": 245, "symmetry": "B (⊥ b)", "relative_intensity": 0, "raman_active": true, "kinetic_energy": "O 94%", "motion": "stretches La–O"}, {"frequency_cm-1": 249, "symmetry": "B (⊥ b)", "relative_intensity": 3, "raman_active": true, "kinetic_energy": "O 95%", "motion": "stretches La–O"}, {"frequency_cm-1": 250, "symmetry": "B (⊥ b)", "relative_intensity": 3, "raman_active": true, "kinetic_energy": "O 91%", "motion": "stretches La–O"}, {"frequency_cm-1": 251, "symmetry": "A (∥ b)", "relative_intensity": 17, "raman_active": true, "kinetic_energy": "O 90%", "motion": "stretches La–O"}, {"frequency_cm-1": 252, "symmetry": "A (∥ b)", "relative_intensity": 6, "raman_active": true, "kinetic_energy": "O 94%", "motion": "stretches La–O"}, {"frequency_cm-1": 254, "symmetry": "B (⊥ b)", "relative_intensity": 14, "raman_active": true, "kinetic_energy": "O 93%", "motion": "stretches La–O"}, {"frequency_cm-1": 256, "symmetry": "A (∥ b)", "relative_intensity": 0, "raman_active": true, "kinetic_energy": "O 97%", "motion": "stretches La–O"}, {"frequency_cm-1": 256, "symmetry": "B (⊥ b)", "relative_intensity": 14, "raman_active": true, "kinetic_energy": "O 94%", "motion": "stretches La–O"}, {"frequency_cm-1": 259, "symmetry": "A (∥ b)", "relative_intensity": 0, "raman_active": true, "kinetic_energy": "O 98%"}, {"frequency_cm-1": 262, "symmetry": "B (⊥ b)", "relative_intensity": 2, "raman_active": true, "kinetic_energy": "O 95%", "motion": "stretches La–O"}, {"frequency_cm-1": 263, "symmetry": "A (∥ b)", "relative_intensity": 12, "raman_active": true, "kinetic_energy": "O 94%", "motion": "stretches La–O"}, {"frequency_cm-1": 264, "symmetry": "B (⊥ b)", "relative_intensity": 3, "raman_active": true, "kinetic_energy": "O 95%", "motion": "stretches La–O"}, {"frequency_cm-1": 266, "symmetry": "A (∥ b)", "relative_intensity": 5, "raman_active": true, "kinetic_energy": "O 97%", "motion": "stretches La–O"}, {"frequency_cm-1": 277, "symmetry": "A (∥ b)", "relative_intensity": 0, "raman_active": true, "kinetic_energy": "O 97%", "motion": "stretches La–O"}, {"frequency_cm-1": 278, "symmetry": "B (⊥ b)", "relative_intensity": 17, "raman_active": true, "kinetic_energy": "O 96%", "motion": "stretches La–O"}, {"frequency_cm-1": 279, "symmetry": "B (⊥ b)", "relative_intensity": 0, "raman_active": true, "kinetic_energy": "O 96%", "motion": "stretches La–O"}, {"frequency_cm-1": 280, "symmetry": "A (∥ b)", "relative_intensity": 12, "raman_active": true, "kinetic_energy": "O 97%", "motion": "stretches La–O"}, {"frequency_cm-1": 281, "symmetry": "B (⊥ b)", "relative_intensity": 10, "raman_active": true, "kinetic_energy": "O 96%", "motion": "stretches La–O"}, {"frequency_cm-1": 281, "symmetry": "A (∥ b)", "relative_intensity": 10, "raman_active": true, "kinetic_energy": "O 96%", "motion": "stretches La–O"}, {"frequency_cm-1": 284, "symmetry": "A (∥ b)", "relative_intensity": 0, "raman_active": true, "kinetic_energy": "O 97%", "motion": "stretches La–O"}, {"frequency_cm-1": 285, "symmetry": "B (⊥ b)", "relative_intensity": 17, "raman_active": true, "kinetic_energy": "O 96%", "motion": "stretches La–O"}, {"frequency_cm-1": 289, "symmetry": "A (∥ b)", "relative_intensity": 70, "raman_active": true, "kinetic_energy": "O 92%", "motion": "stretches La–O"}, {"frequency_cm-1": 292, "symmetry": "B (⊥ b)", "relative_intensity": 82, "raman_active": true, "kinetic_energy": "O 92%", "motion": "stretches La–O"}, {"frequency_cm-1": 295, "symmetry": "B (⊥ b)", "relative_intensity": 100, "raman_active": true, "kinetic_energy": "O 92%", "motion": "stretches La–O"}, {"frequency_cm-1": 298, "symmetry": "A (∥ b)", "relative_intensity": 4, "raman_active": true, "kinetic_energy": "O 95%", "motion": "stretches La–O"}, {"frequency_cm-1": 302, "symmetry": "A (∥ b)", "relative_intensity": 0, "raman_active": true, "kinetic_energy": "O 96%", "motion": "stretches La–O"}, {"frequency_cm-1": 306, "symmetry": "B (⊥ b)", "relative_intensity": 2, "raman_active": true, "kinetic_energy": "O 95%", "motion": "stretches La–O"}, {"frequency_cm-1": 307, "symmetry": "A (∥ b)", "relative_intensity": 0, "raman_active": true, "kinetic_energy": "O 96%", "motion": "stretches La–O"}, {"frequency_cm-1": 310, "symmetry": "B (⊥ b)", "relative_intensity": 3, "raman_active": true, "kinetic_energy": "O 96%", "motion": "stretches La–O"}, {"frequency_cm-1": 310, "symmetry": "A (∥ b)", "relative_intensity": 0, "raman_active": true, "kinetic_energy": "O 96%", "motion": "stretches La–O"}, {"frequency_cm-1": 311, "symmetry": "B (⊥ b)", "relative_intensity": 0, "raman_active": true, "kinetic_energy": "O 97%", "motion": "stretches La–O"}, {"frequency_cm-1": 315, "symmetry": "B (⊥ b)", "relative_intensity": 0, "raman_active": true, "kinetic_energy": "O 96%", "motion": "stretches La–O"}, {"frequency_cm-1": 316, "symmetry": "A (∥ b)", "relative_intensity": 3, "raman_active": true, "kinetic_energy": "O 96%", "motion": "stretches La–O"}, {"frequency_cm-1": 317, "symmetry": "A (∥ b)", "relative_intensity": 0, "raman_active": true, "kinetic_energy": "O 96%", "motion": "stretches La–O"}, {"frequency_cm-1": 327, "symmetry": "A (∥ b)", "relative_intensity": 2, "raman_active": true, "kinetic_energy": "O 97%", "motion": "stretches La–O"}, {"frequency_cm-1": 329, "symmetry": "A (∥ b)", "relative_intensity": 3, "raman_active": true, "kinetic_energy": "O 96%", "motion": "stretches La–O"}, {"frequency_cm-1": 330, "symmetry": "B (⊥ b)", "relative_intensity": 4, "raman_active": true, "kinetic_energy": "O 98%", "motion": "stretches La–O"}, {"frequency_cm-1": 332, "symmetry": "A (∥ b)", "relative_intensity": 4, "raman_active": true, "kinetic_energy": "O 98%", "motion": "stretches La–O"}, {"frequency_cm-1": 338, "symmetry": "B (⊥ b)", "relative_intensity": 3, "raman_active": true, "kinetic_energy": "O 98%"}, {"frequency_cm-1": 349, "symmetry": "B (⊥ b)", "relative_intensity": 0, "raman_active": true, "kinetic_energy": "O 98%", "motion": "stretches La–O"}, {"frequency_cm-1": 351, "symmetry": "A (∥ b)", "relative_intensity": 2, "raman_active": true, "kinetic_energy": "O 99%", "motion": "stretches La–O"}, {"frequency_cm-1": 353, "symmetry": "B (⊥ b)", "relative_intensity": 0, "raman_active": true, "kinetic_energy": "O 98%", "motion": "stretches La–O"}, {"frequency_cm-1": 355, "symmetry": "A (∥ b)", "relative_intensity": 0, "raman_active": true, "kinetic_energy": "O 98%", "motion": "stretches La–O"}, {"frequency_cm-1": 360, "symmetry": "B (⊥ b)", "relative_intensity": 0, "raman_active": true, "kinetic_energy": "O 98%", "motion": "stretches La–O"}, {"frequency_cm-1": 361, "symmetry": "A (∥ b)", "relative_intensity": 0, "raman_active": true, "kinetic_energy": "O 98%", "motion": "stretches La–O"}, {"frequency_cm-1": 363, "symmetry": "B (⊥ b)", "relative_intensity": 2, "raman_active": true, "kinetic_energy": "O 98%", "motion": "stretches La–O"}, {"frequency_cm-1": 370, "symmetry": "B (⊥ b)", "relative_intensity": 0, "raman_active": true, "kinetic_energy": "O 99%", "motion": "stretches La–O"}, {"frequency_cm-1": 373, "symmetry": "B (⊥ b)", "relative_intensity": 0, "raman_active": true, "kinetic_energy": "O 99%", "motion": "stretches La–O"}, {"frequency_cm-1": 376, "symmetry": "A (∥ b)", "relative_intensity": 2, "raman_active": true, "kinetic_energy": "O 99%", "motion": "stretches Gd–O and La–O"}, {"frequency_cm-1": 381, "symmetry": "A (∥ b)", "relative_intensity": 0, "raman_active": true, "kinetic_energy": "O 99%", "motion": "stretches La–O"}, {"frequency_cm-1": 383, "symmetry": "B (⊥ b)", "relative_intensity": 0, "raman_active": true, "kinetic_energy": "O 99%", "motion": "stretches La–O"}, {"frequency_cm-1": 386, "symmetry": "B (⊥ b)", "relative_intensity": 0, "raman_active": true, "kinetic_energy": "O 99%", "motion": "stretches La–O"}, {"frequency_cm-1": 453, "symmetry": "A (∥ b)", "relative_intensity": 0, "raman_active": true, "kinetic_energy": "O 96%", "motion": "stretches La–O"}, {"frequency_cm-1": 476, "symmetry": "A (∥ b)", "relative_intensity": 0, "raman_active": true, "kinetic_energy": "O 96%", "motion": "stretches La–O"}, {"frequency_cm-1": 480, "symmetry": "B (⊥ b)", "relative_intensity": 0, "raman_active": true, "kinetic_energy": "O 96%", "motion": "stretches La–O"}, {"frequency_cm-1": 482, "symmetry": "B (⊥ b)", "relative_intensity": 0, "raman_active": true, "kinetic_energy": "O 96%", "motion": "stretches La–O"}, {"frequency_cm-1": 500, "symmetry": "B (⊥ b)", "relative_intensity": 5, "raman_active": true, "kinetic_energy": "O 96%", "motion": "stretches La–O"}, {"frequency_cm-1": 500, "symmetry": "A (∥ b)", "relative_intensity": 6, "raman_active": true, "kinetic_energy": "O 96%", "motion": "stretches La–O"}, {"frequency_cm-1": 501, "symmetry": "B (⊥ b)", "relative_intensity": 3, "raman_active": true, "kinetic_energy": "O 96%", "motion": "stretches La–O"}, {"frequency_cm-1": 504, "symmetry": "A (∥ b)", "relative_intensity": 0, "raman_active": true, "kinetic_energy": "O 100%", "motion": "stretches La–O"}, {"frequency_cm-1": 509, "symmetry": "A (∥ b)", "relative_intensity": 0, "raman_active": true, "kinetic_energy": "O 99%", "motion": "stretches La–O"}, {"frequency_cm-1": 513, "symmetry": "A (∥ b)", "relative_intensity": 0, "raman_active": true, "kinetic_energy": "O 100%", "motion": "stretches La–O"}, {"frequency_cm-1": 521, "symmetry": "B (⊥ b)", "relative_intensity": 0, "raman_active": true, "kinetic_energy": "O 97%", "motion": "stretches La–O and Gd–O"}, {"frequency_cm-1": 522, "symmetry": "A (∥ b)", "relative_intensity": 0, "raman_active": true, "kinetic_energy": "O 97%", "motion": "stretches La–O"}, {"frequency_cm-1": 522, "symmetry": "B (⊥ b)", "relative_intensity": 0, "raman_active": true, "kinetic_energy": "O 97%", "motion": "stretches La–O"}, {"frequency_cm-1": 525, "symmetry": "A (∥ b)", "relative_intensity": 0, "raman_active": true, "kinetic_energy": "O 97%", "motion": "stretches La–O"}, {"frequency_cm-1": 529, "symmetry": "A (∥ b)", "relative_intensity": 0, "raman_active": true, "kinetic_energy": "O 97%"}]}, "ground_state": {"method": "r²SCAN", "program": "dft", "energy_above_hull_meV_per_atom": 10, "magnetic_order": "ferrimagnetic", "kind_of_order_is_decided_in_this_method": false}, "notes_on_the_results": {"notes": ["The second strongest line, at 231 cm⁻¹, is 96% as strong as the strongest, so a small error could make them change places.", "The Born charges, as means over directions and each element's atoms, are 4.00 for La, 3.72 for Gd and −2.63 for O. A line's dipole needn't follow from the mean Born charges, since their principal values run from 2.97 to 4.69 for La.", "The remaining notes are on the crystal's structure and ground state.", "The magnetic order is undecided, since the lowest states are too close to rank with confidence."]}, "run_times": {"this_property": ["r²SCAN finite-difference Γ-point phonons with their ground state (40 atoms, 16 k-points, spin-polarised): 54 min on 16 vCPUs (Intel Xeon).", "r²SCAN single point with Berry-phase polarisation, 121 runs (40 atoms, 3×3×3 k-mesh, spin-polarised): 34 s to 3.0 min each on 16 vCPUs, summing to 2.7 h.", "HSE06 single point (40 atoms, 4 k-points, spin-polarised): 48 s on 16 vCPUs (AMD EPYC).", "HSE06 DFPT permittivity and Born charges with their ground state (40 atoms, 4 k-points, further k-points of its own for the field's response, spin-polarised): 15 min on 32 vCPUs (Intel Xeon).", "Together these used 66 vCPU-hours."]}}